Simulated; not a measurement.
{"material": "amorphous Si₈₅Ca₁₅ oxide", "family": "silicate glasses and oxynitrides", "design": {"base": "Si", "second": "Ca", "second_percent": 15, "third": null, "third_percent": 0, "fourth": null, "fourth_percent": 0, "nitrogen": 0}, "nominal_atomic_percent": {"Ca": 5.26, "O": 64.91, "Si": 29.82}, "method": "The learned potential PET-MAD-S 1.6 cooled 6 melts of about 101 atoms (starting temperature 4000 to 4400 K) at 88 to 97 K/ps, with its pressure corrected to DFT's, to 45% of their starting temperature, and then to 300 K in a few ps. r²SCAN+rVV10 then relaxed each glass's atoms and volume at 0 K. Springs kept the hot anions from pairing. So fast a quench leaves more disorder than a real glass has, and the composition may really crystallise or unmix. VASP then calculated the cells in r²SCAN+rVV10 at one k-point, without spin. A cell counts as relaxed if no force is over 0.15 eV/Å. A learned potential proposes how the ions follow a strain or a field, and directions in which it slides are pinned. That can leave one cell's modulus a fifth too high. The moduli are Voigt's averages, an upper bound. Neighbours are counted within 1.32 times the cation's usual distance to its three nearest anions, and their means are over the cations. The mean bond length averages each kind of bond's median. The formation energy is from the elements' crystals and molecules, whose runs had their own cutoff and k-meshes, with no correction. The electrons' responses are plain r²SCAN's. The spectrum is of independent electrons on a finer mesh, with the empty bands raised by HSE06's shift. Tauc's line is fitted where α is 30,000 to 200,000 per cm, and no gap is given where it ends well below the cells' lowest transitions. The index is at 633 nm, from ε∞ in a finite field, with that spectrum's dispersion.", "check_against_measurements": {"summary": "Against measurements on dense films and bulk glasses of oxides and oxynitrides, this method's mean error, and its root-mean-square error in a change, were: density 1% low and 5% (45 cases); Young's modulus 18% low and 21% (29 cases); index 1% high and 3% (34 cases); dielectric constant κ 3% low and 37% (76 cases); Tauc gap 13% low and 23% (31 cases, and 1 with no value). Over amorphous materials of all sorts, they were 1% high and 2% for 50 bond lengths, and 1% high and 13% for 53 coordination numbers. No formation energy or thermal conductivity was compared.", "properties": {"density": {"bar": "met", "least_change_taken_as_resolved": "12%"}, "Young's modulus": {"bar": "missed, with an error in a change of 21% (23% among films), against a bar of 11% and 64% for predicting no change", "least_change_taken_as_resolved": "26%"}, "refractive index": {"bar": "missed, with an error in a change of 4.1% among films, against a bar of 3.5% and 19% for predicting no change", "least_change_taken_as_resolved": "7%"}, "dielectric constant κ": {"bar": "missed, with an error in a change of 37% (45% among films), against a bar of 15% and 90% for predicting no change", "least_change_taken_as_resolved": "57%"}, "Tauc gap": {"bar": "missed, with an error in a change of 23%, against a bar of 9% and 39% for predicting no change", "least_change_taken_as_resolved": "26%"}, "mean bond length": {"bar": "missed, with an error in a change of 2.7% among films, against a bar of 2% and 22% for predicting no change", "least_change_taken_as_resolved": "4%"}, "mean coordination number": {"bar": "missed, with an error in a change of 13% (15% among films), against a bar of 10% and 69% for predicting no change", "least_change_taken_as_resolved": "17%"}}}, "density_g_per_cm3": {"mean": 2.383, "standard_error": 0.046, "cells": 6}, "youngs_modulus_gpa": {"mean": 65.686, "standard_error": 3.02, "cells": 5}, "refractive_index": {"mean": 1.508, "standard_error": 0.009, "cells": 4}, "static_dielectric_constant": {"mean": 5.205, "standard_error": 0.089, "cells": 4}, "tauc_gap_ev": {"mean": 6.788, "standard_error": 0.099, "cells": 4}, "mean_coordination": {"mean": 4.255, "standard_error": 0.041, "cells": 6}, "mean_bond_length_angstrom": {"mean": 1.785, "standard_error": 0.011, "cells": 6}, "formation_energy_ev_per_atom": {"mean": -3.026, "standard_error": 0.005, "cells": 6}, "reuss_lower_bound_on_youngs_modulus_gpa": 57.568, "neighbours": {"Ca": {"O": {"number": 5.625, "median_distance_angstrom": 2.439}}, "O": {"Ca": {"number": 0.459, "median_distance_angstrom": 2.439}, "Si": {"number": 1.842, "median_distance_angstrom": 1.622}}, "Si": {"O": {"number": 4.011, "median_distance_angstrom": 1.622}}}, "spectrum": {"note": "Near and below the gap it includes the defect states that so fast a quench leaves.", "photon_energy_ev": [5.8, 6.3, 6.8, 7.3, 7.8, 8.3, 8.8, 9.3, 9.8], "epsilon_2": [0.002, 0.016, 0.054, 0.094, 0.173, 0.321, 0.53, 0.866, 1.14]}, "notes_on_the_results": {"remarks": ["Cell 1 gave no elastic constants. They came out unstable, which this method's noise can cause.", "HSE06's highest filled and lowest empty levels at Γ, which may be a defect's, lie 5.50, 5.72, 5.77, 5.56 eV apart in the cells. It puts the six levels on each side of the gap 1.13 eV further apart, on average, than r²SCAN does.", "Tauc's line is fitted to the cells' mean r²SCAN spectrum of independent electrons, raised by that much, where α is 30,000 to 200,000 cm⁻¹. α first reaches 10,000 cm⁻¹ at 6.75 eV and 100,000 cm⁻¹ at 8.50 eV.", "The cells' own indices are 1.518, 1.481, 1.522, 1.510, and those cells' mean density is 2.364 g/cm³."]}, "run_times": ["melt and quench on the learned potential PET-MAD-S 1.6 (with VASP's single points, to correct its pressure), 6 runs (100 to 102 atoms): 6,552 to 7,205 s each on 4 vCPUs (AMD EPYC).", "r²SCAN+rVV10 relaxation in VASP, 6 runs (100 to 102 atoms): 308 to 708 s each on 16 vCPUs (AMD EPYC, Intel Xeon).", "r²SCAN response to a field in VASP, 4 runs (100 to 102 atoms): 1,698 to 2,013 s each on 16 vCPUs (AMD EPYC).", "r²SCAN response to a field in VASP (again, by damped steps, as the Born charges had missed their sum rule), 2 runs (100 atoms): 1,544 to 1,910 s each on 16 vCPUs (AMD EPYC).", "r²SCAN+rVV10 force constants in VASP, 4 runs (100 to 102 atoms): 508 to 646 s each on 16 vCPUs (AMD EPYC).", "r²SCAN+rVV10 elastic constants in VASP, with no result: 2,038 s on 16 vCPUs (AMD EPYC).", "HSE06 levels in VASP, 4 runs (100 to 102 atoms): 149 to 241 s each on 16 vCPUs (AMD EPYC).", "r²SCAN optical spectrum in VASP, 4 runs (100 to 102 atoms): 466 to 881 s each on 16 vCPUs (AMD EPYC).", "r²SCAN+rVV10 elastic constants in VASP, 5 runs (100 to 102 atoms): 724 to 1,412 s each on 16 vCPUs (AMD EPYC, Intel Xeon)."]}